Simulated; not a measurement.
{"formula": "Ba2SrAl2Sb4", "space_group": "C2/m", "property": "Bader charges", "method": {"name": "r²SCAN+rVV10, with Bader's analysis of the density", "program": "our DFT code", "known_error": "In our tests on over 100 crystals, our DFT code's and VASP's mean charges of an element differed by 0.01 e in the median, and by about 0.3 e at most, in perchlorates, where our DFT code's match a calculation with all the electrons."}, "notes": ["Sites are numbered by element in the order of the structure's list, and are given only where an element's atoms differ by 0.05 e or more.", "A Bader charge is not an oxidation state: in a salt it's usually smaller, and in an alloy it also counts how the atoms share the space.", "Our own script averages the atoms' charges, and gives any maximum of the density on a bond between two like atoms of a non-metal or metalloid to those atoms.", "The values leave out spin–orbit coupling."], "caution": "The crystal's structure or ground state is in some doubt; see the notes after the results.", "values": {"mean_charges_e": {"Ba": 1.32, "Sr": 1.39, "Al": 1.58, "Sb": -1.79}, "charges_of_unlike_sites_e": {"Sb1": -1.83, "Sb2": -1.76}, "mean_basin_volumes_Å3": {"Ba": 30.6, "Sr": 19.9, "Al": 11.8, "Sb": 48.9}}, "structure": {"cell": {"a": 17.129, "b": 4.473, "c": 8.34, "beta": 109.81}, "sites": [["Ba", "4i", 0.1258, 0, 0.5483], ["Sr", "2a", 0, 0, 0], ["Al", "4i", 0.3299, 0, 0.024], ["Sb", "4i", 0.2117, 0, 0.1875], ["Sb", "4i", 0.4753, 0, 0.2663]], "relaxed_in": "r²SCAN+rVV10", "starting_structure": "a calculated one from the Alexandria database"}, "ground_state": {"method": "r²SCAN+rVV10", "program": "our DFT code", "energy_above_hull_meV_per_atom": 15, "magnetic_order": "none"}, "notes_on_the_results": {"notes": ["The remaining notes are on the crystal's structure and ground state.", "In r²SCAN+rVV10, a gap as narrow as this crystal's is often half the real one, or less."]}, "run_times": {"this_property": ["Our DFT code, r²SCAN+rVV10 single point with Bader charges (9 atoms, 360 k-points): 22 s on 16 vCPUs (AMD EPYC)."]}}